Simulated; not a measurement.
{"formula": "K2OsO2(OH)4", "space_group": "I4/mmm", "property": "band gap under pressure", "method": {"name": "r²SCAN, from cells of slightly less and more volume with the shape and atoms relaxed, at 0 K", "program": "dft", "known_error": "In our tests of r²SCAN on nine mostly stiff crystals without moments, the gap's dE/d ln V was on average 1.0 eV from the measured one and its dE/dP 7 meV per GPa, though a soft crystal's error per GPa can be many times that."}, "notes": ["The slopes leave out spin–orbit coupling, which can change them."], "caution": "Some of these results are doubtful; see the notes after them.", "structure": {"cell": {"a": 6.366, "c": 6.841}, "sites": [["K", "4d", 0, 0.5, 0.25], ["Os", "2a", 0, 0, 0], ["O", "4e", 0, 0, 0.2594], ["O", "8h", 0.2198, 0.2198, 0], ["H", "8h", 0.3261, 0.3261, 0]], "relaxed_in": "r²SCAN", "starting_structure": "a calculated one from the Materials Project"}, "values": {"gap_slope_with_pressure_meV_per_GPa": -43.3, "gap_slope_with_log_volume_eV": 1.5, "least_direct_gap_slope_with_log_volume_eV": 1.5, "hydrostatic_bulk_modulus_GPa": 34.8}, "ground_state": {"method": "r²SCAN", "program": "dft", "energy_above_hull_meV_per_atom": 250, "band_gap_eV": 0.47, "band_gap_with_spin_orbit_eV": 0.52, "magnetic_order": "none"}, "notes_on_the_results": {"notes": ["With 2% less and more volume (steps of 0.02 in ln V), and the shape and atoms relaxed, the pressure changes by +0.75 and −0.64 GPa, which is a bulk modulus of 34.8 GPa. Each 1% of volume changes a by 0.23% and c by 0.55%.", "The r²SCAN gap changes by −30 meV when squeezed and by +30 meV when stretched, so dE/d ln V is 1.50 eV and dE/dP is −43.3 meV per GPa.", "The gap stays direct, so the least direct gap has nearly the same slope.", "A small strain leads to a lower energy, so the structure may be unstable, and these results are for it with its symmetry kept.", "The remaining notes are on the crystal's structure and ground state.", "In r²SCAN, a gap as narrow as this crystal's is often half the real one, or less."]}, "run_times": {"this_property": ["r²SCAN relaxation in a fixed cell, 5 runs (13 atoms, 256 k-points): from 4 s (1 step) to 9 s (5 steps) on 16 vCPUs, summing to 30 s.", "r²SCAN single point with band energies, 3 runs (13 atoms, 192 k-points, bands at 37 k-points): 11 to 14 s each on 4 vCPUs (Intel Xeon), summing to 38 s.", "Together these used 11 vCPU-minutes."]}}